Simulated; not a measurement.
{"property": "XPS core-level shifts at a defect", "host": "wurtzite ZnO", "formula": "ZnO", "space_group": "P6_3mc", "defect": "Al on a site of Zn next to Li on a site of Zn", "symbol": "Al_Zn–Li_Zn(0)", "charge": 0, "series": ["Core-level shifts of Al in wurtzite ZnO", "Core-level shifts of Li in wurtzite ZnO", "Core-level shifts of the host's atoms around a guest on a site of Zn next to Li on a site of Zn in wurtzite ZnO"], "method": "Every value is calculated by DFT, and not measured, in the plane-wave PAW program VASP 6.6.1. The cell has 140 sites, on a lattice from r²SCAN in our DFT code, with one mean-value k-point, a cutoff of 410 eV, a finer grid for the density than usual and the PAW files Al_GW, Li_GW, O and Zn. The start is the lowest state of this charge in an earlier search of many sites, shapes and spins, in r²SCAN and HSE06. Its relaxation is in the meta-GGA r²SCAN, as a closed shell. That state's bonds, charges and core levels are used to choose at most three atoms, within 5.5 Å of the defect. On that structure, r²SCAN, the screened hybrid HSE06 and the GGA PBEsol give each one's binding energy as the difference of two total energies (ΔSCF), without and with a whole core hole. Its electron leaves the cell, the valence electrons relax, and the atoms and the other core electrons are held. The hole has no spin, and there is no spin–orbit coupling. Such an energy holds a constant of the PAW file, so only its shift is given, from a reference in the same supercell. Our own code aligns each cell with the perfect one by its far atoms' core levels, and takes out the potential of a charged defect's images, as Kumagai and Oba's point charges (Phys. Rev. B 89, 195205) in the crystal's calculated static permittivity. Bader charges are from critic2, with the smooth valence density summed in the whole density's basins, so they can differ from all-electron ones. The warm-ups start from neutral atoms' density, which in a charged cell draws a harmless warning from VASP's mixer (BRMIX).", "definitions": "A positive shift is to a higher binding energy. It's that between two peaks of one sample, with one Fermi level, in the limit of few defects. A defect that moves the Fermi level also moves all the peaks together, which isn't counted. A charged defect's own potential is counted, with no screening by free carriers or by a nearby defect of the other sign. The initial-state part is from the Kohn–Sham core level in the ground state, and the screening part is the rest, which is negative where the electrons screen the hole better than at the reference. The final state is the one that an SCF with a closed shell reached, and there are no satellites, widths or intensities. Few atoms lie beside a dilute defect, so a shift doesn't show that its peak could be seen. A small v is a vacancy.", "lab_check": "This method missed its lab check, whose mark was a mean miss of 25%. On 36 shifts of a host's atom with one or two known bonds changed, r²SCAN's mean miss was 0.63 eV, or 56% of the measured shifts' mean size (59% in HSE06 and 52% in PBEsol). Of the 34 that were measured at 0.3 eV or more, it gave 33 the right sign and 1 almost no shift, but it gave the smaller shift of Si–H in silicon the wrong sign. All are lines of O, C, Si, Ge or As, so no metal's line was checked, and none was measured at a lone defect in a bulk crystal. They are of the same bond at a surface, at an interface or in a film, where its strain, screening and charge differ. Our shift was too large in 13 of the 14 where our defect was charged (mostly O–H), and too small in 15 of the 22 where it was neutral. On 6 shifts between two forms of a guest, mostly in heavily doped or implanted samples, r²SCAN's mean miss was 2.55 eV (89%), with every sign right. Most of that miss is from two shifts in SiO₂ between forms of opposite charge, which it made about 2.5 times too large.", "known_error": "In our tests in r²SCAN, a cell about twice as large moved 35 shifts at 16 charged defects by a mean 0.02 eV (1.5% of their mean size) and at most 0.08, and 12 shifts at 6 neutral ones by a mean 0.04 eV (6%) and at most 0.15, at a deep defect in silicon. A cutoff of 600 eV with harder PAW files for the light elements moved 20 shifts by a mean 0.01 eV (0.7%). Like atoms' core levels in the perfect cells differ by up to 0.04 eV, and mostly by under 0.01, so a shift of under 0.1 eV means little. Searching 61 defects again, with three times the random moves, found a lower state at 7 of their 183 stable charges (4%).", "notes": ["In our tests on a few gas molecules, the frozen core of this PAW file for Al put two Al 2p shifts a mean 0.15 eV (12%) off all-electron ΔSCF's in PySCF."], "lines": [{"line": "Al 2p", "atom": "Al1", "which": "the defect's own Al", "neighbours_in_r²SCAN": "4 O at 1.76 to 1.80 Å", "Bader_charge_in_r²SCAN_e": 2.47, "against": "the line of Al_Zn(+1) in the same crystal", "shift_eV": {"r²SCAN": -0.53, "HSE06": -0.55, "PBEsol": -0.51}, "agreement_between_methods": "The three methods agree on the sign. They span 0.04 eV, or 8% of their mean size.", "parts_in_r²SCAN_eV": {"initial_state": -0.55, "screening": 0.02}, "alignment_and_images_included_in_r²SCAN_eV": -0.42, "reference_sites_in_r²SCAN": [{"neighbours": "4 O at 1.79 Å", "Bader_charge_e": 2.48}]}, {"line": "Li 1s", "atom": "Li2", "which": "the defect's own Li", "neighbours_in_r²SCAN": "4 O at 1.94 to 2.10 Å", "Bader_charge_in_r²SCAN_e": 0.86, "against": "the line of Li_Zn(-1) in the same crystal", "shift_eV": {"r²SCAN": 0.59, "HSE06": 0.61, "PBEsol": 0.56}, "agreement_between_methods": "The three methods agree on the sign. They span 0.05 eV, or 9% of their mean size.", "parts_in_r²SCAN_eV": {"initial_state": 0.55, "screening": 0.04}, "alignment_and_images_included_in_r²SCAN_eV": 0.4, "reference_sites_in_r²SCAN": [{"neighbours": "4 O at 1.97 to 1.98 Å", "Bader_charge_e": 0.86}]}, {"line": "O 1s", "atom": "O3", "which": "the O whose bonds the defect changes most, or one of several such, which is on or near a site of its own, 1.8 Å from the nearest part of the defect", "neighbours_in_r²SCAN": "1 Al at 1.76 Å, 2 Zn at 1.99 Å and 1 Li at 2.10 Å", "Bader_charge_in_r²SCAN_e": -1.47, "against": "the line of O in the perfect crystal", "shift_eV": {"r²SCAN": 0.16, "HSE06": 0.17, "PBEsol": 0.09}, "agreement_between_methods": "The three methods don't settle the sign, as at least one is within 0.1 eV of zero. They span 0.08 eV, or 57% of their mean size.", "parts_in_r²SCAN_eV": {"initial_state": -0.26, "screening": 0.42}, "alignment_and_images_included_in_r²SCAN_eV": -0.02, "reference_sites_in_r²SCAN": [{"neighbours": "4 Zn at 1.97 to 1.98 Å", "Bader_charge_e": -1.27}]}], "structure_in_r²SCAN": {"shape": "One Al lies on a 4-fold site of Zn, with 4 O at 1.76 to 1.80 Å. One Li lies on a 4-fold site of Zn, with 4 O at 1.94 to 2.10 Å. Those two atoms are 3.20 Å apart.", "largest_force_eV_per_Å": 0.02, "triplet_above_the_closed_shell_at_this_structure_and_k_point_eV": 2.08, "nearest_and_most_shifted_atoms": {"columns": "atom, x, y and z (Å from the defect's middle), Bader charge (e), and initial-state shift (eV; Al 2p, Li 1s, O 1s and Zn 2p) from its own site in the perfect crystal, or for one of the defect's own atoms from its reference", "rows": ["Al1 -0.801 0.461 1.307 +2.47 -0.55", "Li2 0.801 -0.460 -1.307 +0.86 +0.55", "O3 0.655 -0.378 0.787 -1.47 -0.26", "O4 -0.817 2.165 0.752 -1.44 +0.34", "O5 -2.287 -0.378 0.755 -1.44 +0.35", "O6 -0.828 0.473 3.111 -1.43 +0.36", "O7 -0.803 0.462 -1.906 -1.30 -0.69", "O8 0.807 -2.320 -1.897 -1.29 -0.74", "O9 2.417 0.461 -1.898 -1.29 -0.74", "Zn10 2.408 0.449 -3.840 +1.27 -0.20", "Zn11 -0.787 0.452 -3.852 +1.27 -0.19", "Zn12 0.811 -2.313 -3.839 +1.27 -0.20", "Zn13 2.391 0.456 1.275 +1.28 +0.06", "Zn14 0.794 -2.299 1.279 +1.28 +0.06", "Zn15 -0.793 2.290 -1.318 +1.27 +0.04", "Zn16 0.807 -0.466 3.888 +1.27 +0.22", "Zn17 -4.043 0.477 1.315 +1.28 +0.24"]}, "references": {"Al_Zn(+1)": "One Al lies on a 4-fold site of Zn, with 4 O at 1.79 Å.", "Li_Zn(-1)": "One Li lies on a 4-fold site of Zn, with 4 O at 1.97 to 1.98 Å."}, "primitive_cell_Å": ["3.2354 0.0000 0.0000", "-1.6177 2.8020 0.0000", "0.0000 0.0000 5.2115"], "supercell_matrix": [[2, 4, -1], [1, -3, -1], [-4, -3, -1]], "nearest_image_Å": 12.4}, "run_times": ["r²SCAN relaxation in VASP, with core levels and a triplet's single point, 3 runs (140 atoms): 739 to 942 s each on 16 vCPUs (AMD EPYC).", "r²SCAN relaxation of the perfect cell in VASP, with core levels (140 atoms): 606 s on 16 vCPUs (AMD EPYC).", "r²SCAN single point in VASP, and its Bader charges in critic2, 4 runs (140 atoms): 423 to 525 s each on 16 vCPUs (AMD EPYC).", "r²SCAN single points without a core hole and with each, in VASP, from a semilocal warm-up, 4 runs (140 atoms): 457 to 1,016 s each on 16 vCPUs (AMD EPYC, Intel Xeon).", "HSE06 single point without a core hole, in VASP, from a semilocal warm-up, 4 runs (140 atoms): 999 to 1,458 s each on 16 vCPUs (AMD EPYC, Intel Xeon).", "HSE06 single point with a core hole, in VASP, from a semilocal warm-up, 6 runs (140 atoms): 931 to 1,996 s each on 16 vCPUs (AMD EPYC, Intel Xeon).", "PBEsol single points without a core hole and with each, in VASP, from a semilocal warm-up, 4 runs (140 atoms): 369 to 823 s each on 16 vCPUs (AMD EPYC).", "PBEsol single point without a core hole, in VASP, from a semilocal warm-up (140 atoms): 241 s on 16 vCPUs (AMD EPYC)."]}